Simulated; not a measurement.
{"formula": "Fr2PuO4", "space_group": "I4/mmm", "property": "effective masses", "method": {"name": "r²SCAN without spin–orbit coupling or phonons, as the bare bands' conductivity masses, averaged over each edge's carriers at 300 K", "program": "The DFT code and BoltzTraP2 26.3.1"}, "notes": ["A carrier's mass is the harmonic mean over directions.", "The distance to the next band is the least at one k-point, among the states within 0.1 eV of the edge.", "The masses are averaged over magnetic domains.", "The moments are held in their order, which a real crystal may have lost at 300 K. Another order, even of nearly the same energy, can halve or double a heavy mass.", "Values are capped at 50 mₑ. A heavier mass is only rough, and the interpolation's noise can make it far too light.", "In reality an actinide's 5f bands are much changed by spin–orbit coupling and by correlation, which are left out, so the figures for any edge that is made of them are only a rough guide.", "The remaining notes are on the crystal's structure and ground state.", "Nearly all the compounds of Fr from which the hull is built are copies of like elements' compounds, so a missing competing phase is likelier than usual.", "A partly filled 5f shell has several states in r²SCAN, and a calculation can end in one that is up to 0.1 eV per atom above the lowest, with another gap and another ranking of the magnetic orders.", "r²SCAN puts the filled 5f levels of plutonium too high and the empty ones too low, so the real gap may be much wider than r²SCAN's, as it was by 1.5 to 2 eV in our tests of three dioxides.", "With spin–orbit coupling a gap in r²SCAN is usually too narrow, so it needn't be nearer the real one than the gap without.", "r²SCAN can choose the wrong magnetic order, or give one to a crystal that really has none."], "caution": "Some of these results are doubtful; see the notes after them.", "values": {"electron_mass_mₑ": 3.7, "electron_masses_by_direction_mₑ": {"in the ab plane": 2.4, "along c": "over 50"}, "electron_density_of_states_mass_mₑ": 6.8, "effective_density_of_conduction_states_at_300_K_per_cm3": 4.4e+20, "distance_to_the_next_conduction_band_of_its_spin_eV": 0.16, "hole_mass_mₑ": 4.6, "hole_masses_by_direction_mₑ": {"in the ab plane": 3.1, "along c": "over 50"}, "hole_density_of_states_mass_mₑ": 6.4, "effective_density_of_valence_states_at_300_K_per_cm3": 4e+20, "distance_to_the_next_valence_band_of_its_spin_eV": 0.81}, "structure": {"cell": {"a": 4.421, "c": 15.398}, "sites": [["Fr", "4e", 0, 0, 0.3483], ["Pu", "2a", 0, 0, 0], ["O", "4c", 0, 0.5, 0], ["O", "4e", 0, 0, 0.1213]], "relaxed_in": "r²SCAN", "starting_structure": "a guess, made by putting other elements into another crystal's structure, with its cell estimated from like compounds, by learned potentials and a fit to DFT's volumes"}, "ground_state": {"method": "r²SCAN", "program": "dft", "energy_above_hull_meV_per_atom": 0, "magnetic_order": "antiferromagnetic"}, "notes_on_the_results": {"notes": ["Spin–orbit coupling, which is left out, takes much of r²SCAN's gap, so the real masses may be far from these, and even several times lighter.", "Electrons: 2.44 mₑ in the ab plane and 49000 along c, with a harmonic mean of 3.67. Their density-of-states mass, with all bands and valleys, is 6.79 mₑ. At the edge's own wavevector, the next band of its spin lies 0.21 eV higher. Among the states within 0.1 eV of the edge, that vertical distance falls to about 0.16 eV.", "Holes: 3.13 mₑ in the ab plane and 71 along c, with a harmonic mean of 4.59. Their density-of-states mass, with all bands and valleys, is 6.37 mₑ. At the edge's own wavevector, the next band of its spin lies 0.87 eV lower. Among the states within 0.1 eV of the edge, that vertical distance falls to about 0.81 eV.", "The gap of these bands, 0.54 eV, is well under HSE06's, 2.27, so their edges may be other states than the real ones, or have other shapes.", "The magnetic cell is twice as large as the crystal's primitive cell. That folds the bands, so the next band can be the same one, brought from another wavevector.", "The remaining notes are on the crystal's structure and ground state.", "The ground state's moments on plutonium are the spins alone, without the orbital moments that spin–orbit coupling brings. The real moments on plutonium, and their order, may be quite different, or they may vanish.", "In its magnetic order, a distortion strains the crystal by up to 0.4% and shifts atoms by up to 0.03 Å, which is averaged out in the structure that is given."], "on_the_method": {"known_error": "We have no test on magnets or on bands as narrow as its electrons' and holes', whose masses depend strongly on the functional, and whose real carriers often hop as small polarons."}}, "run_times": {"this_property": ["r²SCAN single point with band energies, 4 runs (14 atoms, 144 k-points, spin-polarised): from 71 s (bands at 58 k-points) to 3.8 min (bands at 320 k-points) on 16 vCPUs (Intel Xeon), summing to 11 min.", "BoltzTraP2, band interpolation and Boltzmann transport (14 atoms, 6 bands, 312 irreducible k-points): 3 s on 4 vCPUs (AMD EPYC).", "Together these used 2.8 vCPU-hours."]}}